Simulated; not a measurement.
{"formula": "BaCaZn2Ge2", "space_group": "P-3m1", "property": "Bader charges", "method": {"name": "r²SCAN, with Bader's analysis of the density", "program": "our DFT code", "known_error": "In our tests on over 100 crystals, our DFT code's and VASP's mean charges of an element differed by 0.01 e in the median, and by about 0.3 e at most, in perchlorates, where our DFT code's match a calculation with all the electrons."}, "notes": ["A Bader charge is not an oxidation state: in a salt it's usually smaller, and in an alloy it also counts how the atoms share the space.", "Our own script averages the atoms' charges, and gives any maximum of the density on a bond between two like atoms of a non-metal or metalloid to those atoms.", "Electrons between the atoms, as in an electride, count as an atom's unless the density has a maximum there."], "structure": {"cell": {"a": 4.349, "c": 8.929}, "sites": [["Ba", "1a", 0, 0, 0], ["Ca", "1b", 0, 0, 0.5], ["Zn", "2d", "1/3", "2/3", 0.2829], ["Ge", "2d", "1/3", "2/3", 0.728]], "relaxed_in": "r²SCAN", "starting_structure": "a calculated one from the Open Quantum Materials Database"}, "values": {"mean_charges_e": {"Ba": 1.25, "Ca": 1.41, "Zn": -0.1, "Ge": -1.23}, "mean_basin_volumes_Å3": {"Ba": 28.5, "Ca": 14.4, "Zn": 20.4, "Ge": 31.3}}, "ground_state": {"method": "r²SCAN", "program": "our DFT code", "energy_above_hull_meV_per_atom": 0, "magnetic_order": "none"}, "run_times": {"this_property": ["Our DFT code, r²SCAN single point with Bader charges (6 atoms, 882 k-points): 17 s on 4 vCPUs (AMD EPYC)."]}}